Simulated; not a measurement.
{"formula": "BaSm2ZnO5", "space_group": "Pnma", "property": "relaxed structure and ground state", "method": {"name": "PBEsol", "program": "our DFT code", "in_general": "The crystal is relaxed with density functional theory in our DFT code, a plane-wave PAW code, using PBEsol, a GGA functional, with spin. DFT starts from a learned potential's guess (PET-MAD or PET-OMat) where that lies near the starting structure, and from the starting structure too where the guess goes far. A few collinear magnetic orders are tried wherever a moment survives, and the relaxation keeps the starting symmetry unless such an order lowers it. All this is at 0 K, for perfectly ordered crystals, without zero-point energy, spin–orbit coupling, a Hubbard U or long-range dispersion forces.", "caveats": ["Holding 4f in the core can leave false steps in formation energy against La and Lu, which keep it in the valence. We haven't measured them in PBEsol. A frozen 4f shell overstates the lanthanides' contraction. In our r²SCAN tests against measured cells, insulators' volumes were typically 2% too large with Pr or Nd and 1 to 2% too small with Dy to Tm, against 0.5% too large with Y, La or Lu.", "Our PAW files hold the 4f electrons of Sm in the core, as those of a trivalent ion, so its 4f moments and levels are left out unless a method treats that shell by name."]}, "notes": ["Sm is calculated as trivalent, with its 4f electrons held in the core, so their moment and levels are left out. Its PAW file is pslibrary's, regenerated by Quantum ESPRESSO 7.5's atomic code with an added f projector that was set by agreement with VASP.", "Holding 4f in the core can leave false steps in formation energy against La and Lu, which keep it in the valence. We haven't measured them in PBEsol. A frozen 4f shell overstates the lanthanides' contraction. In our r²SCAN tests against measured cells, insulators' volumes were typically 2% too large with Pr or Nd and 1 to 2% too small with Dy to Tm, against 0.5% too large with Y, La or Lu."], "values": {"volume_Å3_per_atom": 14.31, "density_g_per_cm3": 7.52, "formation_energy_eV_per_atom": -2.885, "band_gap_eV": 2.98, "least_direct_gap_eV": 2.98, "magnetic_order_without_4f_moments": "none"}, "structure": {"cell": {"a": 12.475, "b": 5.769, "c": 7.16}, "sites": [["Ba", "4c", 0.0982, 0.25, 0.0774], ["Sm", "4c", 0.2073, 0.25, 0.6189], ["Sm", "4c", 0.425, 0.25, 0.8995], ["Zn", "4c", 0.3495, 0.25, 0.3091], ["O", "4c", 0.4017, 0.25, 0.5684], ["O", "8d", 0.0649, 0.506, 0.6694], ["O", "8d", 0.2241, 0.0047, 0.3532]], "relaxed_in": "PBEsol", "starting_structure": "a measured one from the Crystallography Open Database", "before_relaxation": {"space_group": "Pnma", "cell": {"a": 12.588, "b": 5.812, "c": 7.204}, "sites": [["Ba", "4c", 0.0988, 0.25, 0.0754], ["Sm", "4c", 0.208, 0.25, 0.6186], ["Sm", "4c", 0.425, 0.25, 0.8965], ["Zn", "4c", 0.3501, 0.25, 0.311], ["O", "4c", 0.4004, 0.25, 0.5663], ["O", "8d", 0.0708, 0.5226, 0.6692], ["O", "8d", 0.2174, 0.002, 0.3566]]}}, "measured": ["Measured at an unlisted temperature: a = 12.588 Å, b = 5.812 Å and c = 7.204 Å (Kaduk et al., Journal of Research of the National Institute of Standards and Technology, 1999; COD 1521347). The relaxed volume is 2.2% smaller. In the measured cell, the relaxed fractional coordinates put every atom within 0.13 Å of its measured place."], "notes_on_the_results": {"notes": ["Relaxed BaSm₂ZnO₅: space group Pnma, 36 atoms in the primitive cell, 14.31 Å³ per atom, 7.52 g/cm³", "Neighbours: Ba has 11 O at 2.66 to 3.30 Å and 1 Zn at 3.21 Å. Sm1 and Sm2 have 7 O at 2.34 to 2.45 Å and 1 Zn at 2.84 to 3.08 Å. Zn has 5 O (1 at 1.97, 2 at 2.03 and 2 at 2.13 Å) and 2 Sm at 2.84 and 3.08 Å [ZnO₅ square pyramid]. O1 has 1 Zn at 1.97 Å, 2 Sm at 2.39 and 2.45 Å and 3 Ba (1 at 2.66 and 2 at 2.89 Å). O2 and O3 have 1 Zn at 2.03 to 2.13 Å, 3 Sm at 2.34 to 2.39 Å and 2 Ba at 2.89 to 3.30 Å. The shortest Sm–Sm distance is 3.38 Å, Ba–Sm 3.55 Å and Ba–Ba 3.94 Å.", "Formation energy: −2.885 eV per atom, from bcc Ba (space group Im-3m), rhombohedral Sm (space group R-3m), hcp Zn (space group P6_3/mmc) and O₂ molecules.", "Magnetism: no moments survive from a start with parallel spins. Sm's 4f moment is left out, since its 4f electrons are held in the core.", "Band gap (PBEsol): 2.98 eV, direct, at Γ."]}, "run_times": {"this_calculation": ["The learned potential PET-OMat, first guess at the structure, which DFT may not use (36 atoms): 8 s on 4 vCPUs (Intel Xeon).", "Our DFT code, PBEsol single point, 2 runs (36 atoms): 27 s (80 k-points) and 37 s (16 k-points, spin-polarised) on 4 vCPUs (AMD EPYC).", "Our DFT code, PBEsol relaxation (36 atoms, 16 k-points, 7 steps): 95 s on 4 vCPUs (AMD EPYC).", "Our DFT code, PBEsol single point with band energies (36 atoms, 16 k-points, bands at 58 k-points): 17 s on 16 vCPUs (AMD EPYC).", "Our DFT code, PBEsol single point with band energies, 3 runs (36 atoms, 16 k-points): from 20 s (bands at 6 k-points) to 26 s (bands at 15 k-points) on 4 vCPUs (AMD EPYC), summing to 71 s.", "Together these used 20 vCPU-minutes."]}}